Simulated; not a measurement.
{"formula": "Ni4PdAlP", "space_group": "P4/mmm", "property": "optical response and colour of a metal", "method": {"name": "r²SCAN", "program": "dft", "known_error": "In our tests on 21 metals, its reflectance near 633 nm missed the measured one by 4 percentage points in the median, but by 19 to 28 in copper, TiN and AuAl₂, and in an earlier test by 38 in VN."}, "notes": ["The spectrum is that of independent particles, without local fields or spin–orbit coupling. The free electrons' damping isn't calculated, but taken as 0.1 eV. The transitions between bands are smeared by 0.1 eV, and their lifetimes, which would smooth peaks and dips, are left out.", "A reflectance is a flat surface's at normal incidence, and the colour is that of its mirror reflection in daylight. They and ε are means over polarisations. The film is free-standing and has that mean ε, and the sunlight is AM1.5G. The sphere is far smaller than the wavelength, and a value for a range is a mean over photon energy.", "The lowest plasmon is taken as the first energy at which ε₁ rises through zero with an ε₂ under 2, or under 5 if that zero is sharp. The strongest peak of energy loss can lie far higher. Over 8 eV ε₁ often grazes zero, so the plasmon can be many eV wide, and another zero could have counted. Its energy hasn't been tested against measurement."], "values": {"unscreened_plasma_energy_of_free_electrons_eV": 3.15, "least_unscreened_plasma_energy_over_polarisations_eV": 2.94, "polarisation_of_plasmon_and_onset": "along c", "lowest_plasmon_eV": 18.3, "interband_onset_eV": null, "reflectance_percent": {"450 nm": 56, "550 nm": 59, "633 nm": 65, "650 nm": 65}, "permittivity_at_633_nm": {"ε1": -9.4, "ε2": 25}, "interband_ε2": {"0.5 eV": 22, "0.75 eV": 39, "1 eV": 64, "1.25 eV": 44, "1.5 eV": 33, "2 eV": 24, "3 eV": 13, "5 eV": 5.4}, "plasmonic_quality_−ε1/ε2_at_633_nm": 0.37, "colour_CIELAB": {"L*": 82, "a*": 3, "b*": 4, "C*": 4}, "sunlight_absorbed_by_an_opaque_piece_percent": 38, "daylight_through_a_10_nm_film_percent": 22, "width_of_hyperbolic_range_eV": 0.0, "absorption_of_a_small_sphere_in_water_um2_per_um3": {"400 to 700 nm": 15, "700 to 1350 nm": 3.4}, "mean_interband_ε2_from_800_to_2500_nm": 44}, "structure": {"cell": {"a": 3.617, "c": 6.359}, "sites": [["Ni", "4i", 0, 0.5, 0.298], ["Pd", "1a", 0, 0, 0], ["Al", "1c", 0.5, 0.5, 0], ["P", "1b", 0, 0, 0.5]], "relaxed_in": "r²SCAN", "starting_structure": "a calculated one from the Open Quantum Materials Database"}, "ground_state": {"method": "r²SCAN", "program": "dft", "energy_above_hull_meV_per_atom": 0, "magnetic_order": "none"}, "notes_on_the_results": {"notes": ["The free electrons' plasma energy is 3.15 eV (2.9 across c and 3.5 along c). The plasmon is given for light polarised along c, where the crystal conducts best. That polarisation's ε₁ first rises through zero at 0.47 eV, but with an ε₂ of 23 that is too damped to count as a plasmon. The lowest zero that is sharp, or has little loss, is the plasmon at 18.30 eV.", "Up to 8 eV, the mean ε₂ of the transitions between bands has a local peak of 65 at 1.0 eV. For light polarised along c, the ε₂ of the transitions between bands is already over 1 at 0.3 eV, the lowest energy that is looked at, so no onset is given. A clear window, in which it stays under 1 just above the plasmon, is looked for only where the plasmon lies under 5 eV.", "At 633 nm, depending on the polarisation, it reflects 67% across c and 60% along c, a contrast of 7 points.", "The absorption of a small sphere of it in water has no strong, clear peak between 0.5 and 5 eV, but rises to 64 μm² per μm³ by 5 eV. The sphere's plasmon needs ε₁ near −3.5 and a small ε₂.", "From 6.91 eV to 7.27 eV, ε₁ is negative for one polarisation and positive for another, and that is the widest of several such stretches. But to count as hyperbolic it has to be larger in size than ε₂ in both, and no such range is 0.05 eV wide. Within that stretch it comes nearest at 6.98 eV, where ε is −0.20 + 5.9i across c and 0.21 + 6.5i along c."]}, "run_times": {"this_property": ["r²SCAN single point with independent-particle optics (7 atoms, 720 k-points, 180-point k-mesh for the optics, 103 bands, k·p interpolation between the k-points): 52 s on 4 vCPUs (AMD EPYC)."]}}